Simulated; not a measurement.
{"formula": "Ca2VO4", "space_group": "P2_1/c", "property": "effective masses", "method": {"name": "r²SCAN+U without spin–orbit coupling or phonons, as the bare bands' conductivity masses, averaged over each edge's carriers at 300 K", "program": "The DFT code and BoltzTraP2 26.3.1"}, "notes": ["A carrier's mass is the harmonic mean over directions.", "The distance to the next band is the least at one k-point, among the states within 0.1 eV of the edge.", "The moments are held in their order, which a real crystal may have lost at 300 K. Another order, even of nearly the same energy, can halve or double a heavy mass.", "Values are capped at 50 mₑ. A heavier mass is only rough, and the interpolation's noise can make it far too light.", "These masses can depend strongly on the U, and with the same U two codes differed by a quarter in one of our tests. Real carriers in such a crystal may hop as small polarons, which are left out.", "Coordinates of k are in the reciprocal axes of the conventional cell.", "The remaining notes are on the crystal's structure and ground state.", "r²SCAN+U can choose the wrong magnetic order, or give one to a crystal that really has none.", "A U can give moments to a compound with one d electron that really has none, as it does the metal SrVO₃, and VO₂, whose ions really pair."], "caution": "Some of these results are doubtful; see the notes after them.", "values": {"electron_mass_mₑ": 9.6, "electron_masses_by_direction_mₑ": {"along b": 5.3, "at 2° from a": 9.2, "at 2° from the normal to the ab plane": "over 50"}, "electron_density_of_states_mass_mₑ": 7.4, "effective_density_of_conduction_states_at_300_K_per_cm3": 5.1e+20, "conduction_bottom_at": "Γ", "distance_to_the_next_conduction_band_of_its_spin_eV": 0.03, "hole_mass_mₑ": 15, "hole_masses_by_direction_mₑ": {"along b": 10, "along a": 12, "normal to the ab plane": "over 50"}, "hole_density_of_states_mass_mₑ": 16, "effective_density_of_valence_states_at_300_K_per_cm3": 1.6e+21, "valence_top_at": "zone-boundary point k = (0, 0.5, 0)", "distance_to_the_next_valence_band_of_its_spin_eV": 0.0}, "structure": {"cell": {"a": 5.655, "b": 6.878, "c": 10.428, "beta": 114.37}, "sites": [["Ca", "4e", 0.0054, 0.0079, 0.2102], ["Ca", "4e", 0.271, 0.6406, 0.0576], ["V", "4e", 0.3741, 0.2049, 0.0847], ["O", "4e", 0.1412, 0.1639, 0.6356], ["O", "4e", 0.2601, 0.5287, 0.5352], ["O", "4e", 0.2974, 0.15, 0.4254], ["O", "4e", 0.3053, 0.7412, 0.286]], "relaxed_in": "r²SCAN+U (U = 1 eV on V)", "starting_structure": "a guess, made by putting other elements into another crystal's structure, and relaxing or resizing it with learned potentials"}, "ground_state": {"method": "r²SCAN+U", "program": "dft", "energy_above_hull_meV_per_atom": 45, "magnetic_order": "antiferromagnetic"}, "notes_on_the_results": {"notes": ["Electrons, whose edge lies at Γ: 5.29 mₑ along b, 9.19 at 2° from a and 73 at 2° from the normal to the ab plane, with a harmonic mean of 9.63. Their density-of-states mass, with all bands and valleys, is 7.40 mₑ. At the edge's own wavevector, the next band of its spin lies 0.19 eV higher. Among the states within 0.1 eV of the edge, that vertical distance falls to about 0.03 eV.", "Holes, whose edge lies at the zone-boundary point k = (0, 0.5, 0): 10.2 mₑ along b, 11.7 along a and 60 normal to the ab plane, with a harmonic mean of 15.0. Their density-of-states mass, with all bands and valleys, is 16.3 mₑ. Two bands of one spin meet at the edge, to within 5 meV.", "The gap of these bands, 1.22 eV, is well under HSE06's, 2.81, but HSE06 can overstate the gaps of such compounds, so either may be the nearer.", "The remaining notes are on the crystal's structure and ground state.", "Another structure of this formula, one built by analogy with a form of Ca₂MnO₄, in space group I4_1/acd, lies 33 meV per atom below the crystal."], "on_the_method": {"known_error": "We have no test on magnets or on bands as narrow as its electrons' and holes', whose masses depend strongly on the functional and the U, and whose real carriers often hop as small polarons."}}, "run_times": {"this_property": ["r²SCAN+U single point with band energies, 4 runs (28 atoms, 112 k-points, spin-polarised): from 75 s (bands at 52 k-points) to 3.9 min (bands at 320 k-points) on 16 vCPUs (AMD EPYC), summing to 11 min.", "BoltzTraP2, band interpolation and Boltzmann transport (28 atoms, 8 bands, 215 irreducible k-points): 4 s on 4 vCPUs (AMD EPYC).", "Together these used 2.9 vCPU-hours."]}}